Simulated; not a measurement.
{"formula": "La2O3", "space_group": "P-3m1", "property": "relaxed structure and ground state", "method": {"name": "LAK", "program": "VASP 6.6.1", "in_general": "The crystal is relaxed with density functional theory in VASP, a plane-wave PAW code, using LAK, a meta-GGA functional, with spin. DFT starts from a learned potential's guess (PET-MAD or PET-OMat) where that lies near the starting structure, and from the starting structure too where the guess goes far. A few collinear magnetic orders are tried wherever a moment survives, and the relaxation keeps the starting symmetry unless such an order lowers it. All this is at 0 K, for perfectly ordered crystals, without zero-point energy, spin–orbit coupling, a Hubbard U or long-range dispersion forces. VASP gives the energies, forces and stresses, and our own optimiser moves the atoms and the cell, with the stress corrected for the finite cutoff."}, "values": {"volume_Å3_per_atom": 16.99, "density_g_per_cm3": 6.37, "formation_energy_eV_per_atom": -3.686, "band_gap_eV": 4.27, "least_direct_gap_eV": 4.42, "magnetic_order": "none"}, "structure": {"cell": {"a": 3.959, "c": 6.257}, "sites": [["La", "2d", "1/3", "2/3", 0.2477], ["O", "1a", 0, 0, 0], ["O", "2d", "1/3", "2/3", 0.6456]], "relaxed_in": "LAK", "starting_structure": "a calculated one from the Materials Project", "before_relaxation": {"space_group": "P-3m1", "cell": {"a": 3.931, "c": 6.112}, "sites": [["La", "2d", "1/3", "2/3", 0.2462], ["O", "1a", 0, 0, 0], ["O", "2d", "1/3", "2/3", 0.6459]]}}, "notes_on_the_results": {"notes": ["Relaxed La₂O₃: space group P-3m1, 5 atoms in the primitive cell, 16.99 Å³ per atom, 6.37 g/cm³", "Neighbours: La has 7 O (3 at 2.38, 1 at 2.49 and 3 at 2.76 Å). O1 has 6 La at 2.76 Å. O2 has 4 La (3 at 2.38 and 1 at 2.49 Å). The shortest La–La distance is 3.85 Å.", "Formation energy: −3.686 eV per atom, from double hcp La (space group P6_3/mmc, antiferromagnetic in LAK, unlike the real metal) and O₂ molecules.", "Magnetism: no moments survive from a start with parallel spins.", "Band gap (LAK): 4.27 eV, indirect, from L to K. The least direct gap is 4.42 eV, at K."]}, "run_times": {"this_calculation": ["VASP, LAK single point, 2 runs (5 atoms): 74 s (288 k-points) and 82 s (75 k-points, spin-polarised, light settings) on 4 vCPUs (AMD EPYC).", "The learned potential PET-OMat, finite-difference Hessian to precondition DFT's relaxation (5 atoms): 10 s on 4 vCPUs (AMD EPYC).", "VASP, LAK relaxation (5 atoms, 75 k-points, 4 steps): 2.1 min on 4 vCPUs (AMD EPYC).", "VASP, LAK single point with band energies (5 atoms, 144 k-points, bands at 165 k-points): 3.8 min on 4 vCPUs (AMD EPYC).", "Together these used 34 vCPU-minutes."]}}